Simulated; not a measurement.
{"formula": "La3Ir2Ge4", "space_group": "C2/m", "property": "orbital make-up of the electronic states", "method": {"name": "r²SCAN, with Löwdin's projections of the states", "program": "our DFT code", "known_error": "In our tests on 61 crystals, our DFT code and VASP agreed within 0.05 eV on a centre and 1 point on a share nine times in ten, but another choice of orbitals often changes a share by 10 to 60% of itself, and typically moves a centre by 0.1 eV, or by 0.3 for an early metal's d and 0.7 for a metal's p."}, "notes": ["Our DFT code projects the states on free atoms' orbitals, made orthogonal by Löwdin's method, and our own script averages over energy, so counts and shares are approximate.", "A shell's centre is the mean energy of the middle 80% of its filled states, over all its element's atoms, and its marks are the means around their 10% and 90% points. Its count includes its share of the bonds, so a formally empty shell has one too.", "Energies are from the Fermi level, and states are counted down to −12 eV, or −17 for La 5d, Ge 4s and Ge 4p. A shell may have gaps between its marks, so its centre is a mean and needn't be a level. Weight in a distant band can pull a mark far out, and the centre too.", "Densities of states are of both spins, and are converged to about 5%, except beside narrow peaks and in dips. Those at the Fermi level are averaged over about 0.1 eV, so beside a steep edge they take in its tail.", "The rest of the states lies in shells that aren't named, such as most elements' outer s, or in no orbital, as between the atoms. Most metals' empty p shells aren't projected on, so their neighbours' counts and shares take in part of that weight.", "The d shell of La is wide enough to take in part of the neighbours' states, so its weight in the filled states and at the Fermi level can be too high.", "The f shell of La is empty in the free atom, so its count is mixed in from other states, and its weight in the filled states and at the Fermi level depends much on the projection.", "These states are calculated without spin–orbit coupling, which would split Ir 5d."], "values": {"filled_shells": {"La 5d": {"electrons_per_atom": 2.0, "centre_eV": -2.47, "lower_mark_eV": -7.6, "upper_mark_eV": -0.3}, "La 4f": {"electrons_per_atom": 0.2, "centre_eV": -1.62, "lower_mark_eV": -4.6, "upper_mark_eV": -0.2}, "Ir 5d": {"electrons_per_atom": 8.1, "centre_eV": -2.55, "lower_mark_eV": -4.2, "upper_mark_eV": -1.0}, "Ge 4s": {"electrons_per_atom": 1.3, "centre_eV": -8.73, "lower_mark_eV": -10.3, "upper_mark_eV": -4.2}, "Ge 4p": {"electrons_per_atom": 2.8, "centre_eV": -2.85, "lower_mark_eV": -6.3, "upper_mark_eV": -0.5}}, "states_at_the_fermi_level_per_eV_per_atom": 0.58, "mean_states_per_eV_per_atom_in_ranges_from_the_fermi_level": {"−1.5 to 0 eV": 0.69, "−0.3 to 0 eV": 0.7, "0 to 0.3 eV": 0.55, "0 to 1.5 eV": 0.47}, "shares_at_the_fermi_level_percent": {"La 5d": 34, "Ge 4p": 32, "Ir 5d": 19, "La 4f": 5, "Ge 4s": 2, "the rest": 8}, "states_at_the_fermi_level_per_eV_per_atom_of_its_element": {"La 5d": 0.6, "La 4f": 0.083, "Ir 5d": 0.5, "Ge 4s": 0.029, "Ge 4p": 0.41}}, "structure": {"cell": {"a": 11.613, "b": 4.246, "c": 8.547, "beta": 100.85}, "sites": [["La", "2a", 0, 0, 0], ["La", "4i", 0.3327, 0, 0.3457], ["Ir", "4i", 0.3966, 0, 0.7272], ["Ge", "4i", 0.0508, 0, 0.3799], ["Ge", "4i", 0.2663, 0, 0.9196]], "relaxed_in": "r²SCAN", "starting_structure": "a calculated one from the Alexandria database"}, "ground_state": {"method": "r²SCAN", "program": "our DFT code", "energy_above_hull_meV_per_atom": 16, "magnetic_order": "none"}, "notes_on_the_results": {"notes": ["Within 1.5 eV of the Fermi level the density of states, per eV and atom and averaged over about 0.1 eV, is highest (0.76) at −0.65 eV. Within 1.5 eV of the Fermi level it is lowest (0.38) at +0.50 eV."]}, "run_times": {"this_property": ["Our DFT code, r²SCAN single point with density of states (9 atoms, 405 k-points, 2,312-point k-mesh for the density of states): 61 s on 16 vCPUs (AMD EPYC)."]}}